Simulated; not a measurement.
{"title": "Ligand exchange on a hydrogen-ended face, on Si(100)-(2×1), with one H on each dimer atom: La(iPrCp)₃ binds at Si–H and loses iPrCp as iPrCpH", "sort": "ligand exchange on a hydrogen-ended face", "process": "Steps of this sort occur in a precursor's half-cycle of atomic layer deposition. These molecules and this surface are one of many combinations that were calculated for comparison, and need not be a working process.", "equation": "Si–H* + La(iPrCp)₃ → Si–La(iPrCp)₂* + iPrCpH", "notation": "A star marks what is bound to the surface. iPrCp is isopropylcyclopentadienyl.", "surface": "Si(100)-(2×1), with one H on each dimer atom", "molecules": ["La(iPrCp)₃, tris(isopropylcyclopentadienyl)lanthanum", "iPrCpH, 1-isopropylcyclopentadiene"], "series": [{"series": "on several surfaces: La(iPrCp)₃ binds at X–H and loses iPrCp as iPrCpH", "what_changes": "the surface", "here": "Si(100)-(2×1), with one H on each dimer atom"}, {"series": "on Si(100)-(2×1), with one H on each dimer atom: LaL₃ binds at Si–H and loses L as HL", "what_changes": "the ligand L", "here": "iPrCp"}], "method": {"slab": "The slab was cut from the bulk crystal, with 7 atomic layers and an H-capped back. The lowest 2 layers and their H are held. The cell has r²SCAN+rVV10's own lattice constants. This is the flat monohydride, whereas a wafer that was last cleaned in HF is rougher and richer in H. For this record DFT relaxed all but the 32 held atoms of the slab's 80 (Si₅₆H₂₄), in a periodic cell of 10.87 by 10.87 Å at 90° (1.18 nm²) that is 30 Å high. Any DFT that went into making the slab beforehand, as for its lattice constants, was done in our DFT code, another plane-wave PAW code.", "dft": "Plane-wave PAW DFT in VASP 6.6.1, with a cutoff of 500 eV, a 2×2 mesh of k-points shifted from Γ by 0.5 and 0.5 of a step, Gaussian smearing of 0.01 eV and a dipole correction. Each gas is one molecule in a box, at the same cutoff. The PAW datasets are VASP's C_GW_new, H_GW, La_GW and Si, whose projectors are applied in real space on slabs. Structures were converged on r²SCAN+rVV10's own forces, to 0.03 eV/Å unless a doubt says otherwise, by our optimiser, in which a learned potential only chooses the next point. Each energy is then a single point from a fresh start, with its total moment held at a whole number. Where a closed shell on a slab had orbitals that polarise easily, or a narrow gap, a start with opposed moments was tried too, and a triplet if that won, if the gap was narrow or, in r²SCAN+rVV10, if one atom had filled and empty levels close together. A molecule with a small gap was tried at other total moments. Other methods began from r²SCAN+rVV10's moments, and on a slab kept an open shell's total. The lowest state is given, and that search can miss a lower one. The values in HSE06-D3(BJ), rev-vdW-DF2 and RPBE are such single points on r²SCAN+rVV10's structures, and not those methods' own minima or saddles. RPBE has no dispersion term, so can put a state that dispersion binds, as it does a large adsorbed molecule, far too high. Short launches in RPBE start each run, seed its spins, and print the charges of r²SCAN+rVV10's orbitals, which they then hold still. Their energies and forces, of which VASP can warn, aren't used.", "search": "Paths were searched with the potential PET-MAD (PET-MAD-S 1.6, learned from r²SCAN without spin), with D3(BJ) added. From 2 choices of reacting atoms it relaxed 288 poses with the bonds half made, tried to climb from 34 of them to saddles, and drove the bonds from 20 other starts, and found 40 paths, repeats included. A second learned potential made 192 further searches for saddles and relaxed 200 poses of the adsorbed gas. The path that is given began as the second potential's proposal. 8 of the lowest paths were then tried in DFT. The record gives one that runs downhill from the gas if there is one, and otherwise the lowest, preferring those without side reactions. Each saddle has a negative curvature in DFT, and was followed down on both sides. A lower path, or another reaction altogether, may exist. Any barrier between the gas and the path's start wasn't searched for in DFT.", "zero_point_terms": "They are harmonic, from the vibrations of 18 atoms at and around the reacting bonds, with all the others held. Each is for r²SCAN+rVV10's own states, and needn't suit a method whose value is between others. None is given for a value whose free molecule isn't wholly among those atoms. DFT's are from central differences of 0.03 Å, which soften the turning of an X–H, so that a free H₂'s or HF's reads up to about 200i cm⁻¹. "}, "known_errors": ["This sort of step hasn't been checked against measurements. Where 17 of our saddles' energies from the gas were set against experiments, mostly for small molecules on silicon and metals, r²SCAN+rVV10 was off by 0.38 eV on average (70% of their mean size), and too low in 16. On the same structures the error was 0.30 eV (55%) in rev-vdW-DF2, 0.28 eV (51%) in RPBE. These checks, and any counts of repeated searches, are from calculations in our DFT code, another code. On our DFT code's structures for 81 cases, VASP's barriers and energies differed from that code's by a mean 0.016 eV in r²SCAN+rVV10 (1.4% of their mean size), by 0.009 eV or less in HSE06-D3(BJ) and RPBE (under 1%), and by 0.031 eV in rev-vdW-DF2 (3%). In the 38 quickest of 64 cases that were repeated whole, r²SCAN+rVV10's values differed by a median 0.013 eV (1%). But three of those searches ended with another path or site, and had values up to fourfold, or 1.5 eV, apart.", "In 97 random steps of this kind, searched with one potential, a second search with twice the tries found a path more than 0.1 eV lower, or one with no barrier, in 16, where barriers averaged 0.9 eV. Three slower ones hadn't ended, and neither search can find a mechanism that wasn't among its routes.", "In our DFT code, a finer k-mesh moved barriers and reaction energies by under 0.01 eV on average (under 1%), and by 0.17 eV at most.", "Energies are electronic ones, extrapolated to no smearing, with no zero-point, thermal or entropy terms and no spin–orbit coupling. They hold for this slab and coverage, and the slab's size wasn't varied for this case."], "doubts": ["Some of these results are doubtful; see the notes after them."], "reacting_bonds": {"site_and_mechanism": "at a SiH bonded to three Si, with that group's own hydrogen", "bonds_to_form": ["H79–C101", "La81–Si55"], "bonds_to_break": ["Si55–H79"], "bonds_free_to_break_or_stay": ["La81–C101", "La81–C102", "La81–C106", "La81–C107", "La81–C108"]}, "outcome": "One saddle was found on the path. The path's largest rise is from the adsorbed complex to the products apart.", "values": [{"quantity": "barrier", "definition": "The energy of the saddle less that of the adsorbed complex. The path itself starts 0.18 eV above the latter, and no barrier between those two was calculated.", "eV": {"r²SCAN+rVV10": 1.21, "HSE06-D3(BJ)": 1.2, "rev-vdW-DF2": 1.14, "RPBE": 1.82}, "agreement": "The slab's 3 methods with dispersion span 0.07 eV, or 6% of r²SCAN+rVV10's value.", "zero_point_term_to_add_eV": {"r²SCAN+rVV10": -0.07}}, {"quantity": "saddle's energy from the gas", "definition": "The energy of the saddle less that of the reactants apart. It's negative where the saddle lies below the gas's level.", "eV": {"r²SCAN+rVV10": 0.23, "HSE06-D3(BJ)": 0.02, "rev-vdW-DF2": 0.11, "RPBE": 2.28}, "agreement": "The slab's 3 methods with dispersion agree on the sign, and span 0.21 eV, or 91% of r²SCAN+rVV10's value. RPBE, without dispersion, has the same sign as r²SCAN+rVV10."}, {"quantity": "reverse barrier", "definition": "The energy of the saddle less that of the path's end.", "eV": {"r²SCAN+rVV10": 0.09, "HSE06-D3(BJ)": 0.17, "rev-vdW-DF2": 0.09, "RPBE": 0.22}, "agreement": "The slab's 3 methods with dispersion span 0.08 eV.", "zero_point_term_to_add_eV": {"r²SCAN+rVV10": -0.11}}, {"quantity": "largest rise", "definition": "Each method's own largest rise from one state to a later one, between the reactants and the products, among the states that it calculated. In r²SCAN+rVV10 it's from the adsorbed complex to the products apart.", "eV": {"r²SCAN+rVV10": 1.72, "HSE06-D3(BJ)": 1.54, "rev-vdW-DF2": 1.62, "RPBE": 2.28}, "agreement": "The slab's 3 methods with dispersion span 0.18 eV, or 10% of r²SCAN+rVV10's value."}, {"quantity": "adsorption energy", "definition": "The energy of the adsorbed complex less that of the reactants apart. It's negative where the gas binds, before it reacts. Only places near the reacting sites were searched.", "eV": {"r²SCAN+rVV10": -0.98, "HSE06-D3(BJ)": -1.18, "rev-vdW-DF2": -1.03, "RPBE": 0.46}, "agreement": "The slab's 3 methods with dispersion agree on the sign, and span 0.20 eV, or 20% of r²SCAN+rVV10's value. RPBE, without dispersion, has the opposite sign to r²SCAN+rVV10."}, {"quantity": "reaction energy", "definition": "The energy of the products apart less that of the reactants apart. It's negative where the step releases energy. The surface after was relaxed from this path's end, and may not be in its lowest form.", "eV": {"r²SCAN+rVV10": 0.74, "HSE06-D3(BJ)": 0.36, "rev-vdW-DF2": 0.59, "RPBE": 1.0}, "agreement": "The slab's 3 methods with dispersion agree on the sign, and span 0.38 eV, or 51% of r²SCAN+rVV10's value. RPBE, without dispersion, has the same sign as r²SCAN+rVV10."}, {"quantity": "reaction energy to the lowest product found", "definition": "The same equation's energy, to the lowest product of a separate search over sites and conformers, which a learned potential proposed and DFT relaxed. No path to that product was calculated. This case's series take this value. Its route or site, before it relaxed: at a SiH bonded to three Si, with that group's own hydrogen. In it Si55 is bonded to Si47, Si42, Si54 and La81. It's the lower of the two in r²SCAN+rVV10, but in RPBE the product of the plain reaction energy lies lower.", "eV": {"r²SCAN+rVV10": 0.63, "HSE06-D3(BJ)": 0.22, "rev-vdW-DF2": 0.48, "RPBE": 1.35}, "agreement": "The slab's 3 methods with dispersion agree on the sign, and span 0.41 eV, or 65% of r²SCAN+rVV10's value. RPBE, without dispersion, has the same sign as r²SCAN+rVV10."}, {"quantity": "reaction energy before anything leaves", "definition": "The energy of the path's end less that of the reactants apart.", "eV": {"r²SCAN+rVV10": 0.14, "HSE06-D3(BJ)": -0.15, "rev-vdW-DF2": 0.02, "RPBE": 2.07}, "agreement": "The slab's 3 methods with dispersion disagree on the sign, and span 0.29 eV, or 207% of r²SCAN+rVV10's value. RPBE, without dispersion, has the same sign as r²SCAN+rVV10."}, {"quantity": "desorption energy of what leaves", "definition": "The energy of the products apart less that of the path's end. It includes the surface's relaxation afterwards, and no barrier to it was searched for.", "eV": {"r²SCAN+rVV10": 0.6, "HSE06-D3(BJ)": 0.51, "rev-vdW-DF2": 0.57, "RPBE": -1.06}, "agreement": "The slab's 3 methods with dispersion agree on the sign, and span 0.09 eV, or 15% of r²SCAN+rVV10's value. RPBE, without dispersion, has the opposite sign to r²SCAN+rVV10."}], "rate_constants": {"about": "log₁₀ of rates in s⁻¹ over one saddle at one site, by harmonic transition-state theory. Each takes its method's energies, and r²SCAN+rVV10's quantum vibrations of the atoms that the zero-point terms cover, with those under 50 cm⁻¹ raised to that. The spread is that of the methods with dispersion. It isn't the whole error, since tunnelling, other paths, anharmonic motion and the other atoms' entropy are left out. None is given where a barrier is too low for the theory, or from a molecule that the method binds by under 3kT. They haven't been checked against measurements, and aren't rates of growth or etching.", "tables": [{"of": "From the adsorbed complex over the saddle. The molecule can desorb instead, so this doesn't rank gases by how readily they react. The products lie above this saddle, so the whole step can be far slower.", "rates": [{"celsius": 100, "log10_per_second": {"r²SCAN+rVV10": -2.8, "HSE06-D3(BJ)": -2.6, "rev-vdW-DF2": -1.9, "RPBE": null}, "spread_in_decades": 0.9}, {"celsius": 200, "log10_per_second": {"r²SCAN+rVV10": 0.5, "HSE06-D3(BJ)": 0.6, "rev-vdW-DF2": 1.2, "RPBE": null}, "spread_in_decades": 0.7}, {"celsius": 300, "log10_per_second": {"r²SCAN+rVV10": 2.7, "HSE06-D3(BJ)": 2.8, "rev-vdW-DF2": 3.2, "RPBE": null}, "spread_in_decades": 0.5}, {"celsius": 400, "log10_per_second": {"r²SCAN+rVV10": 4.2, "HSE06-D3(BJ)": 4.3, "rev-vdW-DF2": 4.7, "RPBE": null}, "spread_in_decades": 0.5}]}, {"of": "Backwards from the path's end over the saddle. The molecule can desorb instead, so this doesn't rank gases by how readily they react.", "rates": [{"celsius": 100, "log10_per_second": {"r²SCAN+rVV10": null, "HSE06-D3(BJ)": 11.7, "rev-vdW-DF2": null, "RPBE": null}}, {"celsius": 200, "log10_per_second": {"r²SCAN+rVV10": null, "HSE06-D3(BJ)": 11.9, "rev-vdW-DF2": null, "RPBE": null}}, {"celsius": 300, "log10_per_second": {"r²SCAN+rVV10": null, "HSE06-D3(BJ)": 12.1, "rev-vdW-DF2": null, "RPBE": null}}, {"celsius": 400, "log10_per_second": {"r²SCAN+rVV10": null, "HSE06-D3(BJ)": 12.2, "rev-vdW-DF2": null, "RPBE": null}}]}]}, "notes": ["HSE06-D3(BJ)'s exact exchange is on VASP's coarser grid (PRECFOCK = Fast). "], "states": {"about": "All of these are r²SCAN+rVV10's, unless a key names another method. An atom's number is its place in the cell, and a bonded neighbour is any atom within about 1.3 times the sum of the covalent radii, which at a saddle can be a mere contact. Energies count from the surface before the step, with any arriving gas far away. An imaginary wavenumber is from DFT's curvature along a direction that the optimiser's model gave, so its size is roughly a lower limit. Stiff vibrations are the harmonic ones above 1300 cm⁻¹, of the atoms around the reacting bonds alone. A slab's gap and edges are those of the whole thin slab at its k-points, surface states and underside included, so they aren't the material's own. Those points omit Γ, so they can overstate even the slab's gap, and serve only to compare states. Where a molecule has no bound empty level, its LUMO is a state of its box. The dipole is the whole cell's, and is positive where its positive end is on top. Bader's charges are left out where their basins were doubtful, and on a slab with covalent bonds between like atoms, where their signs can mislead. Hirshfeld's are on another scale, and are usually several times smaller. ", "in_order": [{"state": "the surface before the step", "is": "a minimum", "lengths_Å": {"Si55–H79": 1.49}, "stiff_vibrations_per_cm": [2152, 2159], "bonded_neighbours_Å": {"Si55": "H79 1.49, Si47 2.35, Si42 2.36, Si54 2.41", "H79": "Si55 1.49"}, "hirshfeld_charges_e": {"Si55": 0.07, "H79": -0.07}, "gap_eV": {"r²SCAN+rVV10": 1.69, "HSE06-D3(BJ)": 2.12}, "band_edges_from_the_vacuum_eV": {"r²SCAN+rVV10": {"highest_filled": -5.26, "lowest_empty": -3.56}, "HSE06-D3(BJ)": {"highest_filled": -5.5, "lowest_empty": -3.38}}, "dipole_e_Å": 0.04}, {"state": "the arriving gas", "is": "a molecule of LaC₂₄H₃₃", "lengths_Å": {"La81–C101": 2.81, "La81–C102": 2.84, "La81–C106": 2.85, "La81–C107": 2.83, "La81–C108": 2.82}, "bonded_neighbours_Å": {"La81": "15 C at 2.81 to 2.86", "C101": "H109 1.08, C108 1.41, C102 1.42, La81 2.81", "C102": "C106 1.41, C101 1.42, C103 1.51, La81 2.84", "C106": "H117 1.08, C107 1.41, C102 1.41, La81 2.85", "C107": "H118 1.08, C106 1.41, C108 1.41, La81 2.83", "C108": "H119 1.08, C101 1.41, C107 1.41, La81 2.82"}, "homo_lumo_gap_eV": {"r²SCAN+rVV10": 3.52, "HSE06-D3(BJ)": 4.21}}, {"state": "the adsorbed complex", "is": "a minimum off the path, the lowest that was found with the gas whole, which may lie at another site", "energy_eV": -0.98, "lengths_Å": {"La81–C101": 2.84, "La81–C102": 2.81, "La81–C106": 2.81, "La81–C107": 2.82, "La81–C108": 2.84, "C88–H79": 2.63, "C87–H79": 2.67}, "bonded_neighbours_Å": {"H79": "Si55 1.49", "La81": "15 C at 2.81 to 2.85", "C87": "H98 1.08, C88 1.41, C83 1.42, La81 2.82", "C88": "H99 1.08, C87 1.41, C89 1.42, La81 2.82", "C101": "H109 1.08, C102 1.41, C108 1.41, La81 2.84", "C102": "C101 1.41, C106 1.42, C103 1.51, La81 2.81", "C106": "H117 1.08, C107 1.41, C102 1.42, La81 2.81", "C107": "H118 1.08, C106 1.41, C108 1.41, La81 2.82", "C108": "H119 1.08, C101 1.41, C107 1.41, La81 2.84"}, "gap_eV": {"r²SCAN+rVV10": 1.64, "HSE06-D3(BJ)": 2.12}, "dipole_e_Å": 0.12}, {"state": "the path's start", "is": "a minimum", "energy_eV": -0.8, "lengths_Å": {"H79–C101": 3.22, "La81–Si55": 4.52, "Si55–H79": 1.5, "La81–C101": 2.85, "La81–C102": 2.86, "La81–C106": 2.83, "La81–C107": 2.82, "La81–C108": 2.85}}, {"state": "the saddle", "is": "a saddle", "energy_eV": 0.23, "lengths_Å": {"H79–C101": 1.37, "La81–Si55": 3.57, "Si55–H79": 1.97, "La81–C101": 2.95, "La81–C102": 2.99, "La81–C106": 2.93, "La81–C107": 2.94, "La81–C108": 2.96}, "angles_deg": {"Si55–H79–C101": 162, "La81–C101–H79": 60, "H79–Si55–La81": 44, "C101–La81–Si55": 60, "C102–La81–Si55": 81, "C106–La81–Si55": 105, "C107–La81–Si55": 102, "C108–La81–Si55": 75}, "imaginary_wavenumber_per_cm": 781, "bonded_neighbours_Å": {"Si55": "Si42 2.40, Si47 2.40, Si54 2.42, La81 3.57", "H79": "C101 1.37, La81 2.56", "La81": "H79 2.56, 15 C at 2.78 to 2.99, Si55 3.57", "C101": "H109 1.09, H79 1.37, C108 1.46, C102 1.46, La81 2.95", "C102": "C106 1.39, C101 1.46, C103 1.50, La81 2.99", "C106": "H117 1.08, C102 1.39, C107 1.43, La81 2.93", "C107": "H118 1.08, C108 1.38, C106 1.43, La81 2.94", "C108": "H119 1.08, C107 1.38, C101 1.46, La81 2.96"}, "gap_eV": {"r²SCAN+rVV10": 1.68, "HSE06-D3(BJ)": 2.1}, "dipole_e_Å": 0.44}, {"state": "the path's end", "is": "a minimum", "energy_eV": 0.14, "lengths_Å": {"H79–C101": 1.15, "La81–Si55": 3.48, "Si55–H79": 2.51, "La81–C101": 3.08, "La81–C102": 3.1, "La81–C106": 3.08, "La81–C107": 3.11, "La81–C108": 3.11}, "bonded_neighbours_Å": {"Si55": "Si47 2.40, Si42 2.41, Si54 2.42, La81 3.48", "H79": "C101 1.15", "La81": "15 C at 2.75 to 3.11, Si55 3.48", "C101": "H109 1.10, H79 1.15, C108 1.48, C102 1.49, La81 3.08", "C102": "C106 1.37, C101 1.49, C103 1.49, La81 3.10", "C106": "H117 1.08, C102 1.37, C107 1.45, La81 3.08", "C107": "H118 1.08, C108 1.36, C106 1.45, La81 3.11", "C108": "H119 1.08, C107 1.36, C101 1.48, La81 3.11"}, "gap_eV": {"r²SCAN+rVV10": 1.67, "HSE06-D3(BJ)": 2.1}, "dipole_e_Å": 0.8}, {"state": "the surface after the step", "is": "a minimum", "lengths_Å": {"La81–Si55": 3.16}, "stiff_vibrations_per_cm": [1990], "bonded_neighbours_Å": {"Si55": "Si47 2.37, Si42 2.38, Si54 2.42, La81 3.16", "La81": "H78 2.63, 10 C at 2.74 to 2.81, Si55 3.16, Si54 3.49"}, "gap_eV": {"r²SCAN+rVV10": 1.6, "HSE06-D3(BJ)": 2.01}, "band_edges_from_the_vacuum_eV": {"r²SCAN+rVV10": {"highest_filled": -4.47, "lowest_empty": -2.88}, "HSE06-D3(BJ)": {"highest_filled": -4.72, "lowest_empty": -2.71}}, "dipole_e_Å": 0.5, "other_bonds_since_the_reactants": "Si54–La81 and H78–La81 formed"}, {"state": "the leaving gas", "is": "a molecule of C₈H₁₂", "lengths_Å": {"H79–C101": 1.1}, "bonded_neighbours_Å": {"H79": "C101 1.10", "C101": "H109 1.10, H79 1.10, C108 1.50, C102 1.50", "C102": "C106 1.35, C103 1.50, C101 1.50", "C106": "H117 1.08, C102 1.35, C107 1.46", "C107": "H118 1.08, C108 1.35, C106 1.46", "C108": "H119 1.08, C107 1.35, C101 1.50"}, "hirshfeld_charges_e": {"H79": 0.05, "C101": -0.07, "C102": 0.0, "C106": -0.07, "C107": -0.06, "C108": -0.06}, "homo_lumo_gap_eV": {"r²SCAN+rVV10": 3.96, "HSE06-D3(BJ)": 4.77}}]}, "structures": {"about": "Positions in Å of the reacting groups and the atoms that hold them, with the vacuum along +z. The slab is periodic in its plane, so two bonded atoms may be printed a cell apart. The minima and saddles are r²SCAN+rVV10's.", "the path's start": "Si42 6.87 9.43 13.77; Si47 9.59 12.15 13.73; Si54 10.38 8.63 14.92; Si55 8.69 10.34 14.96; H79 8.39 10.72 16.38; La81 8.87 10.22 19.48; C82 11.41 10.49 18.20; C83 11.72 9.48 19.14; C84 12.29 8.12 18.82; C85 12.49 7.26 20.06; C86 13.62 8.27 18.06; C87 11.60 10.07 20.42; C88 11.26 11.44 20.26; C89 11.15 11.70 18.88; H90 11.42 10.37 17.12; H91 11.61 7.59 18.14; H92 12.86 6.27 19.79; H93 11.57 7.14 20.63; H94 13.24 7.71 20.73; H95 13.48 8.80 17.11; H96 14.33 8.85 18.66; H97 14.06 7.29 17.85; H98 11.79 9.58 21.37; H99 11.13 12.16 21.06; H100 10.91 12.65 18.43; C101 7.41 12.58 18.82; C102 6.44 11.73 19.41; C103 5.19 11.18 18.77; C104 4.02 12.17 18.90; C105 5.42 10.79 17.31; C106 6.77 11.60 20.78; C107 7.93 12.37 21.04; C108 8.31 12.99 19.83; H109 7.43 12.91 17.79; H110 4.91 10.28 19.33; H111 4.23 13.08 18.33; H112 3.86 12.45 19.94; H113 3.10 11.73 18.52; H114 6.25 10.09 17.21; H115 5.66 11.67 16.70; H116 4.53 10.32 16.88; H117 6.20 11.04 21.51; H118 8.42 12.49 22.00; H119 9.15 13.66 19.70; C120 6.85 8.19 19.14; C121 7.20 8.07 20.50; C122 6.25 8.21 21.65; C123 5.46 6.90 21.84; C124 6.93 8.61 22.96; C125 8.54 7.61 20.55; C126 9.00 7.42 19.23; C127 7.96 7.79 18.35; H128 5.88 8.49 18.77; H129 5.52 8.99 21.39; H130 4.72 7.00 22.64; H131 6.14 6.09 22.09; H132 4.94 6.63 20.92; H133 7.51 9.54 22.85; H134 6.20 8.75 23.76; H135 7.63 7.82 23.28; H136 9.11 7.38 21.45; H137 9.96 7.03 18.94; H138 8.00 7.76 17.27", "the saddle": "Si42 6.92 9.45 13.82; Si47 9.55 12.10 13.79; Si54 10.35 8.64 14.96; Si55 8.67 10.36 15.19; H79 8.09 11.34 16.80; La81 9.27 10.08 18.69; C82 12.06 9.99 18.13; C83 11.99 9.01 19.14; C84 12.48 7.59 18.99; C85 12.36 6.77 20.27; C86 13.94 7.60 18.52; C87 11.63 9.68 20.34; C88 11.52 11.06 20.06; C89 11.79 11.26 18.69; H90 12.33 9.79 17.10; H91 11.90 7.09 18.19; H92 12.72 5.75 20.10; H93 11.33 6.71 20.62; H94 12.96 7.21 21.06; H95 14.05 8.08 17.54; H96 14.56 8.17 19.23; H97 14.34 6.59 18.45; H98 11.52 9.22 21.31; H99 11.30 11.83 20.79; H100 11.80 12.21 18.16; C101 7.67 12.33 17.65; C102 6.86 11.86 18.77; C103 5.46 11.33 18.68; C104 4.45 12.44 19.01; C105 5.18 10.72 17.31; C106 7.57 12.12 19.94; C107 8.77 12.83 19.61; C108 8.84 12.97 18.24; H109 7.17 12.80 16.80; H110 5.34 10.56 19.45; H111 4.53 13.27 18.30; H112 4.62 12.84 20.01; H113 3.43 12.04 18.97; H114 5.95 10.01 17.02; H115 5.13 11.50 16.54; H116 4.22 10.20 17.32; H117 7.23 11.89 20.94; H118 9.50 13.19 20.32; H119 9.62 13.46 17.68; C120 7.01 8.38 19.08; C121 7.57 8.49 20.37; C122 6.88 9.03 21.60; C123 5.95 7.96 22.18; C124 7.86 9.52 22.66; C125 8.83 7.84 20.33; C126 9.04 7.33 19.03; C127 7.91 7.67 18.26; H128 6.03 8.72 18.79; H129 6.26 9.88 21.29; H130 5.40 8.35 23.04; H131 6.52 7.09 22.50; H132 5.22 7.63 21.43; H133 8.56 10.26 22.26; H134 7.33 9.97 23.50; H135 8.46 8.69 23.05; H136 9.51 7.74 21.17; H137 9.90 6.77 18.69; H138 7.75 7.41 17.22", "the path's end": "Si42 6.94 9.47 13.83; Si47 9.54 12.07 13.80; Si54 10.34 8.65 14.94; Si55 8.66 10.37 15.25; H79 7.81 11.85 17.09; La81 9.17 10.12 18.68; C82 11.92 10.11 18.11; C83 11.88 9.09 19.09; C84 12.38 7.68 18.88; C85 12.29 6.82 20.13; C86 13.83 7.73 18.38; C87 11.53 9.72 20.31; C88 11.39 11.11 20.08; C89 11.65 11.36 18.72; H90 12.17 9.96 17.07; H91 11.79 7.20 18.08; H92 12.68 5.82 19.93; H93 11.27 6.72 20.50; H94 12.90 7.25 20.94; H95 13.91 8.24 17.42; H96 14.45 8.28 19.10; H97 14.24 6.73 18.27; H98 11.43 9.23 21.27; H99 11.17 11.84 20.84; H100 11.64 12.32 18.22; C101 7.54 12.62 17.89; C102 6.75 12.03 19.01; C103 5.37 11.47 18.86; C104 4.32 12.56 19.13; C105 5.16 10.85 17.48; C106 7.46 12.22 20.16; C107 8.67 12.96 19.87; C108 8.74 13.20 18.53; H109 6.97 13.32 17.27; H110 5.24 10.69 19.62; H111 4.41 13.38 18.41; H112 4.43 12.97 20.14; H113 3.31 12.13 19.04; H114 5.95 10.16 17.20; H115 5.11 11.63 16.71; H116 4.21 10.31 17.45; H117 7.14 11.92 21.15; H118 9.40 13.27 20.61; H119 9.52 13.73 18.00; C120 6.90 8.42 19.13; C121 7.51 8.52 20.40; C122 6.85 9.02 21.66; C123 5.91 7.94 22.21; C124 7.85 9.46 22.72; C125 8.77 7.89 20.32; C126 8.94 7.40 19.00; C127 7.78 7.73 18.27; H128 5.91 8.76 18.87; H129 6.22 9.89 21.39; H130 5.38 8.30 23.10; H131 6.48 7.05 22.49; H132 5.17 7.65 21.47; H133 8.54 10.21 22.34; H134 7.33 9.88 23.59; H135 8.44 8.61 23.07; H136 9.48 7.77 21.13; H137 9.79 6.85 18.62; H138 7.59 7.49 17.23"}, "notes_on_the_results": {"doubts": ["In the saddle the molecule comes within 2.4 Å of its periodic image, so the values are those of a crowded layer."]}, "run_times": ["search for the step's paths with the learned potential PET-MAD and D3(BJ) (138 atoms): 5,926 s on 16 vCPUs (AMD EPYC).", "first guesses at the step's saddles with the learned potential PET-MAD and D3(BJ) (138 atoms): 569 s on 16 vCPUs (Intel Xeon).", "searches for saddles and their ends with a learned potential, and not DFT, 3 runs (138 atoms): 31 to 249 s each on one shared H100.", "turning groups about their bonds, with no energies: 4 s on 4 vCPUs (Intel Xeon).", "relaxations with a learned potential, and not DFT, 2 runs (118 to 138 atoms): 37 to 38 s each on one shared H100.", "checks of the proposed structures with the learned potential PET-MAD and D3(BJ), 2 runs (138 atoms): 100 to 212 s each on 8 vCPUs (AMD EPYC, Intel Xeon).", "r²SCAN+rVV10 relaxation in VASP, with the learned potential PET-MAD choosing the steps, 10 runs (80 to 138 atoms): 344 to 6,062 s each on 32 vCPUs (AMD EPYC, Intel Xeon).", "r²SCAN+rVV10 single point in VASP, after a rough start in RPBE, 13 runs (80 to 138 atoms): 262 to 1,916 s each on 32 vCPUs (AMD EPYC, Intel Xeon).", "r²SCAN+rVV10 relaxation of a molecule in VASP, with the learned potential PET-MAD choosing the steps, 4 runs (20 to 58 atoms): 209 to 5,376 s each on 8 vCPUs (AMD EPYC, Intel Xeon).", "r²SCAN+rVV10 single point of a molecule in VASP, after a rough start in RPBE, 3 runs (20 to 58 atoms): 457 to 1,313 s each on 8 vCPUs (AMD EPYC, Intel Xeon).", "r²SCAN+rVV10 search for saddles and their ends in VASP, with the learned potential PET-MAD choosing the steps (138 atoms): 49,352 s on 32 vCPUs (Intel Xeon).", "search for the lowest product with the learned potential PET-MAD and D3(BJ) (138 atoms): 703 s on 16 vCPUs (AMD EPYC).", "rev-vdW-DF2 single point in VASP, after a rough start in RPBE, 6 runs (80 to 138 atoms): 260 to 897 s each on 16 vCPUs (AMD EPYC, Intel Xeon).", "RPBE single point in VASP, after a rough start in RPBE, 6 runs (80 to 138 atoms): 128 to 736 s each on 16 vCPUs (AMD EPYC, Intel Xeon).", "HSE06-D3(BJ) single point in VASP, after a rough start in RPBE, 6 runs (80 to 138 atoms): 1,226 to 15,273 s each on 32 vCPUs (AMD EPYC, Intel Xeon).", "rev-vdW-DF2 single point of a molecule in VASP, after a rough start in RPBE, 2 runs (20 to 58 atoms): 219 to 2,492 s each on 8 vCPUs (Intel Xeon).", "RPBE single point of a molecule in VASP, after a rough start in RPBE, 2 runs (20 to 58 atoms): 155 to 1,138 s each on 8 vCPUs (AMD EPYC).", "HSE06-D3(BJ) single point of a molecule in VASP, after a rough start in RPBE, 2 runs (20 to 58 atoms): 73 to 591 s each on 8 vCPUs (AMD EPYC, Intel Xeon).", "r²SCAN+rVV10 force constants by finite differences in VASP, 5 runs (80 to 138 atoms): 3,316 to 18,826 s each on 32 vCPUs (AMD EPYC, Intel Xeon).", "r²SCAN+rVV10 force constants by finite differences in VASP, 2 runs (20 to 58 atoms): 3,799 to 16,412 s each on 8 vCPUs (AMD EPYC, Intel Xeon)."]}